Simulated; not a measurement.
{"series": "Loss of NMe2 from In(NMe2)ₙ(OiPr)₃₋ₙ as a radical, in the gas", "what_changes": "the number of NMe2 ligands, n", "about": "These values are gathered from the members' own records, and the series may have further members that aren't given here. A pair of members is compared in the methods that have both. The methods disagree on it if two put it in opposite orders, each by more than any stated margin, and it's otherwise too close to tell if one is within that margin. Signs are counted likewise. A percentage is null where the mean size is within the margin. Agreement between methods doesn't show that they're right.", "quantities": [{"quantity": "the reaction's enthalpy at 298 K, in kJ/mol", "methods_and_checks": ["Single points, in Gaussian bases, on PBE0-D3(BJ) structures, with shared vibrational and spin–orbit terms. CCSD(T) is in a triple-zeta basis, with MP2's correction to quadruple zeta. A member may never have been made. The check that follows covers only the members that are marked as within it. On 36 measured main-group bond enthalpies (nearly all to H, halogens or alkyls, and none of them to Ga or In), ωB97M-V is off by a mean of 10 kJ/mol (3.1%), and passes the marks that were set beforehand."], "members": [{"member": "In(NMe2)(OiPr)2", "ωB97M-V": 226.7, "PBE0-D3(BJ)": 205.0, "r²SCAN-D4": 187.8, "ωB97M(2)": 233.6, "CCSD(T)": 234.2}, {"member": "In(NMe2)2(OiPr)", "ωB97M-V": 227.7, "PBE0-D3(BJ)": 202.5, "r²SCAN-D4": 178.8, "ωB97M(2)": 233.9, "CCSD(T)": 231.8}, {"member": "In(NMe2)3", "note": "The DFT code warned of In(NMe2)2 in CCSD(T) (large singles), so that method's value is less sure.", "ωB97M-V": 232.4, "PBE0-D3(BJ)": 206.3, "r²SCAN-D4": 180.1, "ωB97M(2)": 237.4, "CCSD(T)": 234.0}], "agreement": {"margin": 4.0, "all methods": {"on_each_member's_sign": {"agree": 3, "disagree": 0}, "on_each_pair's_order": {"agree": 0, "disagree": 1, "too_close_to_tell": 2}}, "PBE0-D3(BJ) against ωB97M-V": {"on_each_member's_sign": {"agree": 3, "disagree": 0}, "on_each_pair's_order": {"agree": 0, "disagree": 0, "too_close_to_tell": 3}, "mean_difference": -24.3, "mean_absolute_difference_as_percent_of_the_mean_size": 10.6, "mean_absolute_difference_in_changes_between_members_as_percent_of_their_mean_size": null}, "r²SCAN-D4 against ωB97M-V": {"on_each_member's_sign": {"agree": 3, "disagree": 0}, "on_each_pair's_order": {"agree": 0, "disagree": 1, "too_close_to_tell": 2}, "mean_difference": -46.7, "mean_absolute_difference_as_percent_of_the_mean_size": 20.4, "mean_absolute_difference_in_changes_between_members_as_percent_of_their_mean_size": null}, "ωB97M(2) against ωB97M-V": {"on_each_member's_sign": {"agree": 3, "disagree": 0}, "on_each_pair's_order": {"agree": 0, "disagree": 0, "too_close_to_tell": 3}, "mean_difference": 6.03, "mean_absolute_difference_as_percent_of_the_mean_size": 2.6, "mean_absolute_difference_in_changes_between_members_as_percent_of_their_mean_size": null}, "CCSD(T) against ωB97M-V": {"on_each_member's_sign": {"agree": 3, "disagree": 0}, "on_each_pair's_order": {"agree": 0, "disagree": 0, "too_close_to_tell": 3}, "mean_difference": 4.4, "mean_absolute_difference_as_percent_of_the_mean_size": 1.9, "mean_absolute_difference_in_changes_between_members_as_percent_of_their_mean_size": null}}}, {"quantity": "the length of the bond that breaks, in Å", "methods_and_checks": ["Relaxed in PBE0-D3(BJ), in the DFT code. On 33 measured gas-phase bond lengths, PBE0-D3(BJ) is off by a mean of 0.009 Å (0.5%), and passes the marks that were set beforehand."], "members": [{"member": "In(NMe2)(OiPr)2", "PBE0-D3(BJ)": 2.001}, {"member": "In(NMe2)2(OiPr)", "PBE0-D3(BJ)": 2.014}, {"member": "In(NMe2)3", "PBE0-D3(BJ)": 2.021}]}]}